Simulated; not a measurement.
{"material": "IrSn on AlGaN₂(0001)", "family": "contacts to nitride semiconductors", "design": {"semiconductor": "AlGaN2", "face": "(0001)", "contact": "IrSn"}, "name": "IrSn on AlGaN₂(0001)", "semiconductor": "AlGaN2", "semiconductor_face": "(0001)", "contact": "IrSn", "contact_structure": "relaxed from COD 1522618", "contact_space_group": "P6_3/mmc", "spin": "none, so any magnetic order is left out", "terminating_element": null, "segregated_element": null, "method": "Periodic cells of alternating semiconductor and contact, each with two interfaces and its own orientation of the contact, which takes the strain. The learned potential PET-MAD chose each cell's endings and arrangement. Our DFT code then relaxed all but the semiconductor's middle in r²SCAN (PAW, 480 eV). A barrier joins r²SCAN's Fermi level to the bulk's HSE06 band edges through the electrostatic potential in that middle, with spin–orbit coupling in the valence edge. It is the named face's, and the interface energy is the mean of that face's and the opposite one's. The interface energy is against the bulk semiconductor and the strained contact, whose strain energy is the learned potential's, at the chemical potentials given, which are in the middle of any range that is left free, and against the pure element for any added atoms. That with no reservoir has each cell at the potentials that favour it least, of those that the two crystals allow with the difference between the two mixed elements held as given. A relaxation has settled once its forces are under 0.12 eV/Å and the next step promises under 0.03 eV, or once they are under 0.35 eV/Å and two steps have gained under 0.03 eV.", "check_against_measurements": {"summary": "This method failed its comparison with measurements on such contacts. Against published electron barriers of 13 contacts on GaN and AlN, it was 1.16 eV off (root mean square), though studies of n-type and p-type layers differ by more than that among themselves. Within one study, the difference between two contacts was 1.00 eV off, which is worse than the 0.42 eV of predicting none. AlGaN₂, BN, most compounds and interface energies are unchecked. That comparison came before the search was made to favour stoichiometric faces, and a rerun of most of its cases was still worse than predicting none. The calculated gaps of GaN and AlN are 3.15 and 5.61 eV, against a measured 3.43 (Liu et al., MRS Proceedings) and 6.02 (Physical Review B 82, 075208, 2010). So these values are this method's, and aren't known to be a real contact's.", "properties": {}}, "notes": ["across this face the ordered alloy is a stack of pure planes, and each face is tried with only three of its four endings, so which parent compound's layer the contact meets, and a surplus of up to a plane, needn't be a preference", "on this polar face the barrier is rough, as the potential's slope in the semiconductor's middle is followed in a straight line to the face", "every interface is clean and at 0 K; the search lets the outer 3 to 4 Å of each crystal mix, which for a reactive metal can take up most or all of the contact, as that may be only 11 Å thick", "the search is short and can miss the lowest arrangement, and the barriers have no image lowering or band bending", "the k-mesh is shifted to leave out the zone's centre, so states at a band's very edge aren't sampled; a negative barrier means that the Fermi level lies in the band, and its size is rough", "VASP supplied the band edges' small steps from the k-mesh to the true extrema, and the spin–orbit shift", "the two mixed elements' chemical potentials differ as the energies of formation of AlN and GaN do, or as nearly as the contact allows", "in choosing the cells, any more or less N than a stoichiometric face has was priced at whichever end of the semiconductor's range of chemical potentials favours it least", "AlGaN₂ is an ordered crystal, which stands for the alloy with equal parts", "the search could add or remove outer atoms, so the element that meets the contact needn't be the one that usually ends this face"], "electron_barrier_eV": 1.83, "hole_barrier_eV": 2.35, "hse06_band_gap_eV": 4.18, "interface_energy_J_per_m2": 1.56, "interface_energy_with_no_reservoir_J_per_m2": 1.74, "values_are": "means over the cells", "cells_without_a_result": 0, "barrier_standard_error_eV": 0.19, "barrier_standard_error_is": "from the 0.27 eV by which such a contact's cells usually scatter", "chemical_potentials_against_the_elements_eV": {"Al": -2.6, "Ga": -0.65, "N": -0.65, "Ir": -0.32, "Sn": -0.32}, "cells": [{"contact_face": "(0001)", "contact_strains_percent": [4.3, 4.3], "area_angstrom2": 60.0, "formula": "Al28Ga36Ir17N63Sn21", "electron_barrier_eV": 1.77, "hole_barrier_eV": 2.41, "interface_energy_J_per_m2": 1.42, "rough_electron_barrier_at_the_opposite_face_eV": 1.32, "k_mesh": [4, 4, 1], "largest_force_eV_per_angstrom": 0.096, "relaxation_settled": true, "thickest_mixed_layer_angstrom": 0.0, "contact_atoms": 38, "contact_atoms_over_3.6_angstrom_from_the_semiconductors": 24, "structure_from_the_learned_potential": {"lattice_angstrom": [[-1.573, 8.172, 0.0], [-6.291, -5.448, 0.0], [1.596, 0.912, 36.665]], "species": ["Sn", "Sn", "Sn", "Sn", "Ir", "Ir", "Ir", "Sn", "Sn", "Sn", "Ir", "Sn", "Sn", "Ga", "N", "N", "N", "N", "N", "N", "N", "Ga", "Ga", "Ga", "Ga", "Ga", "Ga", "Ga", "N", "N", "N", "N", "N", "N", "N", "Al", "Al", "Al", "Al", "Al", "Al", "Al", "N", "N", "N", "N", "N", "N", "N", "Ga", "Ga", "Ga", "Ga", "Ga", "Ga", "Ga", "N", "N", "N", "N", "N", "N", "N", "Al", "Al", "Al", "Al", "Al", "Al", "Al", "N", "N", "N", "N", "N", "N", "N", "Ga", "Ga", "Ga", "Ga", "Ga", "Ga", "Ga", "N", "N", "N", "N", "N", "N", "N", "Al", "Al", "Al", "Al", "Al", "Al", "Al", "N", "N", "N", "N", "N", "N", "N", "Ga", "Ga", "Ga", "Ga", "Ga", "Ga", "Ga", "N", "N", "N", "N", "N", "N", "N", "Al", "Al", "Al", "Al", "Al", "Al", "Al", "N", "N", "N", "N", "N", "N", "N", "Ga", "Ga", "Ga", "Ga", "Ga", "Ga", "Ga", "Ir", "Sn", "Sn", "Sn", "Sn", "Ir", "Ir", "Ir", "Ir", "Sn", "Sn", "Sn", "Sn", "Ir", "Ir", "Ir", "Ir", "Sn", "Sn", "Sn", "Sn", "Ir", "Ir", "Ir", "Ir"], "cartesian_positions_angstrom": [[-0.81, 0.468, -15.672], [-4.76, 1.802, -15.673], [-3.927, -2.247, -15.612], [-1.606, 4.519, -15.528], [-7.091, 1.33, -14.09], [-4.064, 4.109, -14.087], [-6.244, -2.79, -14.08], [-5.838, -0.503, -12.708], [-2.16, 2.646, -12.712], [-3.099, 6.024, -12.682], [-3.14, 0.076, -12.649], [-0.284, 0.433, -12.572], [-5.01, 2.253, -12.566], [-4.282, -2.823, -12.541], [-4.654, -2.751, -10.575], [-1.645, 2.744, -10.555], [-6.266, -0.078, -10.554], [-3.106, 5.503, -10.539], [-3.141, 0.008, -10.537], [-4.773, 2.68, -10.471], [-6.299, -5.392, -10.471], [-1.574, 4.544, -9.885], [-4.677, 4.528, -9.874], [-6.286, -3.562, -9.87], [-4.676, -0.935, -9.853], [-6.337, 1.761, -9.842], [-3.167, 1.795, -9.823], [-1.585, -0.872, -9.817], [-6.289, -3.611, -7.92], [-1.574, 4.54, -7.92], [-4.706, 4.534, -7.919], [-4.708, -0.915, -7.903], [-6.306, 1.801, -7.902], [-3.149, 1.81, -7.885], [-1.576, -0.901, -7.882], [-4.726, 2.719, -7.319], [-0.002, 0.011, -7.317], [-6.292, -0.013, -7.315], [-3.14, 5.447, -7.315], [-1.575, 2.731, -7.315], [-4.708, -2.726, -7.316], [-3.149, -0.001, -7.291], [-4.716, -2.726, -5.434], [-6.292, -0.003, -5.432], [-3.149, 0.0, -5.417], [-4.723, 2.725, -5.435], [-0.0, 0.006, -5.434], [-1.574, 2.725, -5.432], [-3.146, 5.448, -5.432], [-6.291, -3.629, -4.755], [-1.574, 4.54, -4.754], [-4.721, -0.91, -4.752], [-6.293, 1.816, -4.757], [-1.571, -0.907, -4.755], [-3.148, 1.82, -4.754], [-4.718, 4.54, -4.755], [-6.291, -3.632, -2.798], [-1.573, 4.54, -2.798], [-4.718, -0.908, -2.798], [-6.291, 1.816, -2.798], [-1.573, -0.908, -2.798], [-3.145, 1.816, -2.798], [-4.718, 4.54, -2.798], [-4.718, -2.724, -2.226], [-6.291, 0.0, -2.226], [-3.145, 0.0, -2.226], [-4.718, 2.724, -2.226], [0.0, 0.0, -2.226], [-1.573, 2.724, -2.226], [-3.145, 5.448, -2.226], [-4.718, -2.724, -0.334], [-6.291, 0.0, -0.334], [-3.145, 0.0, -0.334], [-4.718, 2.724, -0.334], [0.0, 0.0, -0.334], [-1.573, 2.724, -0.334], [-3.145, 5.448, -0.334], [-6.291, -3.632, 0.334], [-1.573, 4.54, 0.334], [-4.718, -0.908, 0.334], [-6.291, 1.816, 0.334], [-1.573, -0.908, 0.334], [-3.145, 1.816, 0.334], [-4.718, 4.54, 0.334], [-6.291, -3.632, 2.3], [-1.573, 4.54, 2.3], [-4.718, -0.908, 2.3], [-6.291, 1.816, 2.3], [-1.573, -0.908, 2.3], [-3.145, 1.816, 2.3], [-4.718, 4.54, 2.3], [-4.718, -2.724, 2.872], [-6.291, 0.0, 2.872], [-3.145, 0.0, 2.872], [-4.718, 2.724, 2.872], [0.0, 0.0, 2.872], [-1.573, 2.724, 2.872], [-3.145, 5.448, 2.872], [-4.719, -2.734, 4.771], [-6.292, 0.001, 4.773], [-3.138, 0.003, 4.772], [-4.71, 2.73, 4.771], [-0.007, 0.008, 4.772], [-1.577, 2.716, 4.772], [-3.156, 5.454, 4.771], [-6.293, -3.627, 5.439], [-1.587, 4.535, 5.404], [-4.707, -0.916, 5.404], [-6.29, 1.832, 5.404], [-1.569, -0.907, 5.438], [-3.148, 1.814, 5.44], [-4.719, 4.541, 5.444], [-1.59, 4.53, 7.362], [-6.29, 1.837, 7.362], [-4.701, -0.918, 7.362], [-4.718, 4.54, 7.431], [-3.153, 1.808, 7.427], [-1.561, -0.91, 7.428], [-6.294, -3.621, 7.427], [-6.291, 0.001, 7.829], [-3.149, -0.016, 7.966], [-1.584, 2.736, 7.968], [-7.847, 2.729, 7.967], [-4.732, 2.72, 7.98], [-3.133, 5.439, 7.981], [-4.716, -2.709, 7.98], [-6.294, 0.002, 9.662], [-4.75, 2.712, 9.912], [-3.12, 5.431, 9.912], [-4.717, -2.69, 9.911], [-3.155, -0.04, 9.892], [-1.605, 2.752, 9.894], [-7.825, 2.739, 9.892], [-1.554, -0.91, 10.521], [-6.298, -3.612, 10.522], [-3.161, 1.801, 10.514], [-4.82, -0.858, 10.557], [-1.484, 4.602, 10.562], [-6.286, 1.708, 10.56], [-4.72, 4.542, 10.556], [-6.289, 0.0, 12.655], [-3.789, 0.842, 13.056], [-0.513, 2.86, 13.056], [-1.985, 7.193, 13.053], [-4.715, 4.541, 13.303], [-1.572, 0.909, 14.529], [-4.626, -1.56, 14.293], [-5.772, 2.219, 14.289], [-2.179, 4.789, 14.292], [-2.287, -1.438, 15.712], [-5.468, -3.985, 15.71], [-3.249, 2.707, 15.706], [-6.288, -0.002, 15.853], [-1.567, 0.92, 17.205], [-4.649, -1.815, 17.049], [-2.386, 4.934, 17.046], [-5.539, 2.322, 17.043], [-0.737, 3.197, 18.414], [-3.954, 0.488, 18.4], [-1.593, 7.225, 18.397], [-4.718, 4.536, 18.482], [-1.571, 0.915, 19.92], [-4.704, -1.768, 19.814], [-2.327, 4.984, 19.808], [-5.546, 2.235, 19.809]]}, "structure_relaxed_in_r2scan": {"lattice_angstrom": [[-1.573, 8.172, 0.0], [-6.291, -5.448, 0.0], [1.599, 0.93, 36.444]], "species": ["Sn", "Sn", "Sn", "Sn", "Ir", "Ir", "Ir", "Sn", "Sn", "Sn", "Ir", "Sn", "Sn", "Ga", "N", "N", "N", "N", "N", "N", "N", "Ga", "Ga", "Ga", "Ga", "Ga", "Ga", "Ga", "N", "N", "N", "N", "N", "N", "N", "Al", "Al", "Al", "Al", "Al", "Al", "Al", "N", "N", "N", "N", "N", "N", "N", "Ga", "Ga", "Ga", "Ga", "Ga", "Ga", "Ga", "N", "N", "N", "N", "N", "N", "N", "Al", "Al", "Al", "Al", "Al", "Al", "Al", "N", "N", "N", "N", "N", "N", "N", "Ga", "Ga", "Ga", "Ga", "Ga", "Ga", "Ga", "N", "N", "N", "N", "N", "N", "N", "Al", "Al", "Al", "Al", "Al", "Al", "Al", "N", "N", "N", "N", "N", "N", "N", "Ga", "Ga", "Ga", "Ga", "Ga", "Ga", "Ga", "N", "N", "N", "N", "N", "N", "N", "Al", "Al", "Al", "Al", "Al", "Al", "Al", "N", "N", "N", "N", "N", "N", "N", "Ga", "Ga", "Ga", "Ga", "Ga", "Ga", "Ga", "Ir", "Sn", "Sn", "Sn", "Sn", "Ir", "Ir", "Ir", "Ir", "Sn", "Sn", "Sn", "Sn", "Ir", "Ir", "Ir", "Ir", "Sn", "Sn", "Sn", "Sn", "Ir", "Ir", "Ir", "Ir"], "cartesian_positions_angstrom": [[-0.805, 0.452, -15.625], [-4.785, 1.785, -15.635], [-3.948, -2.287, -15.593], [-1.602, 4.509, -15.431], [-7.096, 1.306, -14.026], [-4.023, 4.106, -14.051], [-6.254, -2.78, -14.032], [-5.841, -0.516, -12.688], [-2.16, 2.657, -12.692], [-3.077, 6.016, -12.664], [-3.131, 0.072, -12.632], [-0.285, 0.44, -12.575], [-5.005, 2.242, -12.577], [-4.26, -2.809, -12.552], [-4.654, -2.747, -10.563], [-1.644, 2.744, -10.525], [-6.259, -0.075, -10.526], [-3.108, 5.506, -10.515], [-3.141, 0.009, -10.512], [-4.769, 2.677, -10.47], [-6.305, -5.39, -10.463], [-1.572, 4.547, -9.878], [-4.679, 4.525, -9.883], [-6.285, -3.559, -9.875], [-4.672, -0.936, -9.85], [-6.339, 1.766, -9.851], [-3.17, 1.794, -9.824], [-1.586, -0.868, -9.816], [-6.289, -3.608, -7.909], [-1.575, 4.542, -7.902], [-4.706, 4.534, -7.912], [-4.706, -0.914, -7.888], [-6.308, 1.803, -7.895], [-3.15, 1.81, -7.873], [-1.578, -0.898, -7.87], [-4.726, 2.72, -7.322], [-0.002, 0.013, -7.32], [-6.292, -0.011, -7.317], [-3.141, 5.448, -7.316], [-1.576, 2.732, -7.316], [-4.707, -2.726, -7.319], [-3.149, 0.0, -7.291], [-4.715, -2.727, -5.428], [-6.29, -0.002, -5.426], [-3.147, 0.0, -5.41], [-4.723, 2.724, -5.43], [0.001, 0.006, -5.428], [-1.573, 2.725, -5.425], [-3.145, 5.448, -5.425], [-6.29, -3.629, -4.757], [-1.573, 4.54, -4.757], [-4.72, -0.911, -4.755], [-6.293, 1.816, -4.76], [-1.57, -0.907, -4.758], [-3.148, 1.82, -4.757], [-4.717, 4.539, -4.758], [-6.291, -3.632, -2.798], [-1.573, 4.54, -2.798], [-4.718, -0.908, -2.798], [-6.291, 1.816, -2.798], [-1.573, -0.908, -2.798], [-3.145, 1.816, -2.798], [-4.718, 4.54, -2.798], [-4.718, -2.724, -2.226], [-6.291, 0.0, -2.226], [-3.145, 0.0, -2.226], [-4.718, 2.724, -2.226], [0.0, 0.0, -2.226], [-1.573, 2.724, -2.226], [-3.145, 5.448, -2.226], [-4.718, -2.724, -0.334], [-6.291, 0.0, -0.334], [-3.145, 0.0, -0.334], [-4.718, 2.724, -0.334], [0.0, 0.0, -0.334], [-1.573, 2.724, -0.334], [-3.145, 5.448, -0.334], [-6.291, -3.632, 0.334], [-1.573, 4.54, 0.334], [-4.718, -0.908, 0.334], [-6.291, 1.816, 0.334], [-1.573, -0.908, 0.334], [-3.145, 1.816, 0.334], [-4.718, 4.54, 0.334], [-6.291, -3.632, 2.3], [-1.573, 4.54, 2.3], [-4.718, -0.908, 2.3], [-6.291, 1.816, 2.3], [-1.573, -0.908, 2.3], [-3.145, 1.816, 2.3], [-4.718, 4.54, 2.3], [-4.718, -2.724, 2.872], [-6.291, 0.0, 2.872], [-3.145, 0.0, 2.872], [-4.718, 2.724, 2.872], [0.0, 0.0, 2.872], [-1.573, 2.724, 2.872], [-3.145, 5.448, 2.872], [-4.717, -2.737, 4.766], [-6.29, -0.001, 4.767], [-3.135, 0.001, 4.765], [-4.707, 2.728, 4.766], [-0.006, 0.005, 4.765], [-1.574, 2.713, 4.765], [-3.154, 5.452, 4.766], [-6.292, -3.631, 5.443], [-1.586, 4.531, 5.407], [-4.704, -0.918, 5.406], [-6.289, 1.831, 5.407], [-1.568, -0.909, 5.444], [-3.146, 1.811, 5.444], [-4.717, 4.539, 5.447], [-1.59, 4.523, 7.354], [-6.29, 1.836, 7.354], [-4.695, -0.92, 7.354], [-4.716, 4.538, 7.424], [-3.15, 1.805, 7.42], [-1.56, -0.912, 7.419], [-6.293, -3.626, 7.419], [-6.289, -0.003, 7.831], [-3.146, -0.018, 7.987], [-1.581, 2.73, 7.988], [-7.846, 2.725, 7.987], [-4.729, 2.714, 7.99], [-3.129, 5.437, 7.99], [-4.716, -2.711, 7.988], [-6.29, -0.004, 9.644], [-4.748, 2.708, 9.905], [-3.114, 5.422, 9.904], [-4.714, -2.69, 9.902], [-3.151, -0.042, 9.902], [-1.595, 2.743, 9.903], [-7.824, 2.729, 9.903], [-1.557, -0.921, 10.55], [-6.285, -3.622, 10.55], [-3.156, 1.805, 10.551], [-4.823, -0.859, 10.582], [-1.473, 4.601, 10.587], [-6.278, 1.693, 10.583], [-4.718, 4.539, 10.54], [-6.287, -0.006, 12.661], [-3.802, 0.891, 13.026], [-0.471, 2.852, 13.044], [-2.002, 7.153, 13.034], [-4.713, 4.549, 13.267], [-1.574, 0.894, 14.451], [-4.581, -1.563, 14.203], [-5.8, 2.262, 14.171], [-2.202, 4.746, 14.193], [-2.303, -1.462, 15.654], [-5.458, -4.009, 15.653], [-3.272, 2.698, 15.634], [-6.273, 0.043, 15.802], [-1.571, 0.922, 17.074], [-4.682, -1.815, 16.934], [-2.374, 4.946, 16.913], [-5.522, 2.353, 16.964], [-0.76, 3.171, 18.322], [-3.936, 0.495, 18.265], [-1.605, 7.248, 18.263], [-4.705, 4.569, 18.347], [-1.572, 0.919, 19.832], [-4.728, -1.76, 19.663], [-2.308, 4.992, 19.666], [-5.556, 2.23, 19.664]]}}, {"contact_face": "(10-10)", "contact_strains_percent": [5.1, -3.3], "area_angstrom2": 68.5, "formula": "Al32Ga40Ir24N72Sn27", "electron_barrier_eV": 1.9, "hole_barrier_eV": 2.29, "interface_energy_J_per_m2": 1.7, "rough_electron_barrier_at_the_opposite_face_eV": 2.39, "k_mesh": [6, 2, 1], "largest_force_eV_per_angstrom": 0.111, "relaxation_settled": true, "thickest_mixed_layer_angstrom": 0.0, "contact_atoms": 51, "contact_atoms_over_3.6_angstrom_from_the_semiconductors": 36, "structure_from_the_learned_potential": {"lattice_angstrom": [[0.0, 5.448, 0.0], [-12.582, 0.0, 0.0], [-5.786, 0.394, 38.165]], "species": ["Ir", "Ir", "Ir", "Ir", "Ir", "Ir", "Sn", "Sn", "Sn", "Ir", "Sn", "Sn", "Sn", "N", "N", "N", "N", "N", "N", "N", "N", "Ga", "Ga", "Ga", "Ga", "Ga", "Ga", "Ga", "Ga", "N", "N", "N", "N", "N", "N", "N", "N", "Al", "Al", "Al", "Al", "Al", "Al", "Al", "Al", "N", "N", "N", "N", "N", "N", "N", "N", "Ga", "Ga", "Ga", "Ga", "Ga", "Ga", "Ga", "Ga", "N", "N", "N", "N", "N", "N", "N", "N", "Al", "Al", "Al", "Al", "Al", "Al", "Al", "Al", "N", "N", "N", "N", "N", "N", "N", "N", "Ga", "Ga", "Ga", "Ga", "Ga", "Ga", "Ga", "Ga", "N", "N", "N", "N", "N", "N", "N", "N", "Al", "Al", "Al", "Al", "Al", "Al", "Al", "Al", "N", "N", "N", "N", "N", "N", "N", "N", "Ga", "Ga", "Ga", "Ga", "Ga", "Ga", "Ga", "Ga", "N", "N", "N", "N", "N", "N", "N", "N", "Al", "Al", "Al", "Al", "Al", "Al", "Al", "Al", "N", "N", "N", "N", "N", "Ga", "N", "N", "Ga", "Ga", "N", "Ga", "Ga", "Ga", "Ga", "Ga", "Sn", "Sn", "Sn", "Ir", "Ir", "Ir", "Ir", "Ir", "Sn", "Sn", "Sn", "Sn", "Sn", "Sn", "Ir", "Ir", "Ir", "Ir", "Ir", "Ir", "Sn", "Sn", "Sn", "Sn", "Sn", "Sn", "Ir", "Ir", "Ir", "Ir", "Ir", "Ir", "Sn", "Sn", "Sn", "Sn", "Sn", "Sn"], "cartesian_positions_angstrom": [[-3.154, 4.084, -14.752], [-3.152, 1.349, -14.814], [-11.584, 1.35, -14.561], [-7.294, 1.349, -14.562], [-7.294, 4.098, -14.514], [-11.588, 4.097, -14.511], [-9.44, 0.001, -13.697], [-0.543, 0.017, -12.816], [-5.755, 0.016, -12.812], [-3.147, 0.055, -12.603], [-10.853, 2.698, -12.478], [-8.03, 2.696, -12.479], [-3.153, 2.765, -12.289], [-0.019, 5.44, -10.617], [-6.274, 5.44, -10.616], [-9.438, 0.012, -10.586], [-1.672, 2.718, -10.529], [-4.621, 2.719, -10.528], [-3.146, 0.01, -10.472], [-11.052, 2.72, -10.411], [-7.822, 2.719, -10.414], [-0.096, 1.8, -9.905], [-6.197, 1.802, -9.904], [-7.875, 4.604, -9.902], [-10.999, 4.604, -9.902], [-1.577, 4.518, -9.868], [-4.714, 4.52, -9.868], [-9.437, 1.761, -9.82], [-3.146, 1.766, -9.691], [-0.02, 1.81, -7.929], [-6.271, 1.81, -7.929], [-11.017, 4.552, -7.926], [-7.856, 4.553, -7.926], [-4.72, 4.536, -7.896], [-1.57, 4.535, -7.896], [-9.436, 1.82, -7.886], [-3.146, 1.801, -7.794], [-11.022, 2.731, -7.348], [-7.85, 2.731, -7.347], [-9.437, 5.445, -7.325], [-0.003, 0.002, -7.324], [-6.288, 0.002, -7.324], [-1.563, 2.727, -7.294], [-4.728, 2.727, -7.294], [-3.145, 5.422, -7.284], [-9.437, -0.002, -5.434], [-11.014, 2.727, -5.449], [-6.293, 5.451, -5.434], [-7.861, 2.727, -5.448], [-3.147, 5.437, -5.406], [-4.726, 2.726, -5.413], [0.0, 0.003, -5.434], [-1.567, 2.726, -5.413], [-11.01, 4.539, -4.763], [-12.576, 1.816, -4.756], [-7.864, 4.539, -4.763], [-9.437, 1.82, -4.772], [-4.726, 4.541, -4.75], [-6.298, 1.816, -4.756], [-1.567, 4.541, -4.749], [-3.146, 1.816, -4.756], [-11.009, 4.54, -2.798], [-12.582, 1.816, -2.798], [-7.864, 4.54, -2.798], [-9.436, 1.816, -2.798], [-4.718, 4.54, -2.798], [-6.291, 1.816, -2.798], [-1.573, 4.54, -2.798], [-3.145, 1.816, -2.798], [-9.436, 0.0, -2.226], [-11.009, 2.724, -2.226], [-6.291, 5.448, -2.226], [-7.864, 2.724, -2.226], [-3.145, 5.448, -2.226], [-4.718, 2.724, -2.226], [0.0, 0.0, -2.226], [-1.573, 2.724, -2.226], [-9.436, 0.0, -0.334], [-11.009, 2.724, -0.334], [-6.291, 5.448, -0.334], [-7.864, 2.724, -0.334], [-3.145, 5.448, -0.334], [-4.718, 2.724, -0.334], [0.0, 0.0, -0.334], [-1.573, 2.724, -0.334], [-11.009, 4.54, 0.334], [-12.582, 1.816, 0.334], [-7.864, 4.54, 0.334], [-9.436, 1.816, 0.334], [-4.718, 4.54, 0.334], [-6.291, 1.816, 0.334], [-1.573, 4.54, 0.334], [-3.145, 1.816, 0.334], [-11.009, 4.54, 2.3], [-12.582, 1.816, 2.3], [-7.864, 4.54, 2.3], [-9.436, 1.816, 2.3], [-4.718, 4.54, 2.3], [-6.291, 1.816, 2.3], [-1.573, 4.54, 2.3], [-3.145, 1.816, 2.3], [-9.436, 0.0, 2.872], [-11.009, 2.724, 2.872], [-6.291, 5.448, 2.872], [-7.864, 2.724, 2.872], [-3.145, 5.448, 2.872], [-4.718, 2.724, 2.872], [0.0, 0.0, 2.872], [-1.573, 2.724, 2.872], [-9.44, 0.002, 4.769], [-11.01, 2.726, 4.781], [-6.291, 5.447, 4.774], [-7.869, 2.724, 4.773], [-3.148, 5.447, 4.774], [-4.719, 2.726, 4.766], [0.002, 0.002, 4.769], [-1.569, 2.724, 4.773], [-11.01, 4.546, 5.431], [-12.581, 1.812, 5.434], [-7.871, 4.543, 5.418], [-9.438, 1.812, 5.434], [-4.719, 4.536, 5.425], [-6.29, 1.82, 5.413], [-1.567, 4.543, 5.418], [-3.147, 1.82, 5.414], [-1.565, 4.546, 7.387], [-7.871, 4.546, 7.387], [-11.009, 4.55, 7.406], [-3.151, 1.82, 7.382], [-6.285, 1.82, 7.382], [-9.433, 1.808, 7.422], [-0.003, 1.808, 7.422], [-4.718, 4.53, 7.419], [-11.009, 2.741, 7.946], [-3.131, 0.01, 7.922], [-6.304, 0.011, 7.922], [-7.85, 2.736, 7.937], [-1.587, 2.736, 7.938], [-4.718, 2.701, 7.965], [-9.437, 5.431, 7.99], [0.0, 5.43, 7.99], [-3.148, 0.023, 9.822], [-6.29, 0.023, 9.822], [-11.01, 2.761, 9.847], [-7.835, 2.751, 9.829], [-1.604, 2.75, 9.829], [-4.719, 4.56, 10.328], [-9.42, 5.423, 9.928], [-0.019, 5.423, 9.927], [-0.005, 1.822, 10.373], [-9.434, 1.823, 10.373], [-4.72, 2.683, 9.911], [-6.35, 1.788, 10.613], [-3.089, 1.788, 10.614], [-7.802, 4.557, 10.611], [-1.637, 4.556, 10.613], [-11.011, 4.557, 10.736], [-4.719, 3.15, 12.789], [-0.407, 2.908, 12.81], [-9.034, 2.909, 12.812], [-6.928, 4.54, 13.083], [-2.512, 4.542, 13.083], [-6.778, 1.625, 13.166], [-2.664, 1.624, 13.171], [-11.011, 4.47, 13.325], [-0.466, 0.281, 14.425], [-8.974, 0.288, 14.418], [-4.721, 0.376, 14.422], [-6.837, 3.165, 15.562], [-11.013, 3.225, 15.734], [-2.606, 3.166, 15.562], [-8.924, 1.778, 16.625], [-0.526, 1.779, 16.626], [-4.724, 1.803, 16.676], [-8.858, 4.513, 16.814], [-0.583, 4.506, 16.826], [-4.72, 4.483, 16.715], [-6.78, 0.451, 17.796], [-11.015, 0.443, 17.793], [-2.661, 0.448, 17.785], [-8.913, 3.056, 19.051], [-0.556, 3.047, 19.063], [-4.699, 3.096, 19.052], [-11.026, 1.745, 20.144], [-2.638, 1.719, 20.151], [-6.802, 1.754, 20.141], [-11.034, 4.45, 20.088], [-2.624, 4.486, 20.111], [-6.8, 4.458, 20.091], [-8.914, 0.345, 21.116], [-0.505, 0.361, 21.239], [-4.75, 0.354, 21.242], [-11.048, 3.139, 22.482], [-2.644, 3.132, 22.421], [-6.824, 3.14, 22.486]]}, "structure_relaxed_in_r2scan": {"lattice_angstrom": [[0.0, 5.448, 0.0], [-12.582, 0.0, 0.0], [-5.771, 0.432, 38.183]], "species": ["Ir", "Ir", "Ir", "Ir", "Ir", "Ir", "Sn", "Sn", "Sn", "Ir", "Sn", "Sn", "Sn", "N", "N", "N", "N", "N", "N", "N", "N", "Ga", "Ga", "Ga", "Ga", "Ga", "Ga", "Ga", "Ga", "N", "N", "N", "N", "N", "N", "N", "N", "Al", "Al", "Al", "Al", "Al", "Al", "Al", "Al", "N", "N", "N", "N", "N", "N", "N", "N", "Ga", "Ga", "Ga", "Ga", "Ga", "Ga", "Ga", "Ga", "N", "N", "N", "N", "N", "N", "N", "N", "Al", "Al", "Al", "Al", "Al", "Al", "Al", "Al", "N", "N", "N", "N", "N", "N", "N", "N", "Ga", "Ga", "Ga", "Ga", "Ga", "Ga", "Ga", "Ga", "N", "N", "N", "N", "N", "N", "N", "N", "Al", "Al", "Al", "Al", "Al", "Al", "Al", "Al", "N", "N", "N", "N", "N", "N", "N", "N", "Ga", "Ga", "Ga", "Ga", "Ga", "Ga", "Ga", "Ga", "N", "N", "N", "N", "N", "N", "N", "N", "Al", "Al", "Al", "Al", "Al", "Al", "Al", "Al", "N", "N", "N", "N", "N", "Ga", "N", "N", "Ga", "Ga", "N", "Ga", "Ga", "Ga", "Ga", "Ga", "Sn", "Sn", "Sn", "Ir", "Ir", "Ir", "Ir", "Ir", "Sn", "Sn", "Sn", "Sn", "Sn", "Sn", "Ir", "Ir", "Ir", "Ir", "Ir", "Ir", "Sn", "Sn", "Sn", "Sn", "Sn", "Sn", "Ir", "Ir", "Ir", "Ir", "Ir", "Ir", "Sn", "Sn", "Sn", "Sn", "Sn", "Sn"], "cartesian_positions_angstrom": [[-3.125, 4.025, -14.729], [-3.161, 1.305, -14.822], [-11.593, 1.322, -14.554], [-7.273, 1.328, -14.558], [-7.29, 4.097, -14.509], [-11.596, 4.087, -14.517], [-9.44, -0.012, -13.639], [-0.537, 0.002, -12.814], [-5.758, 0.003, -12.81], [-3.147, 0.089, -12.605], [-10.84, 2.687, -12.493], [-8.03, 2.685, -12.492], [-3.146, 2.798, -12.235], [-0.03, 5.445, -10.607], [-6.261, 5.445, -10.604], [-9.436, 0.014, -10.57], [-1.68, 2.734, -10.488], [-4.611, 2.734, -10.487], [-3.146, 0.013, -10.413], [-11.056, 2.722, -10.419], [-7.816, 2.722, -10.418], [-0.098, 1.806, -9.913], [-6.193, 1.806, -9.911], [-7.868, 4.606, -9.914], [-11.005, 4.606, -9.916], [-1.58, 4.535, -9.85], [-4.711, 4.535, -9.849], [-9.436, 1.77, -9.834], [-3.145, 1.763, -9.67], [-0.019, 1.812, -7.92], [-6.272, 1.811, -7.919], [-11.018, 4.554, -7.92], [-7.855, 4.554, -7.919], [-4.723, 4.539, -7.868], [-1.568, 4.539, -7.868], [-9.436, 1.823, -7.885], [-3.146, 1.805, -7.766], [-11.022, 2.733, -7.355], [-7.851, 2.733, -7.355], [-9.437, 5.446, -7.339], [0.001, 0.005, -7.324], [-6.292, 0.005, -7.323], [-1.56, 2.728, -7.291], [-4.731, 2.728, -7.291], [-3.145, 5.424, -7.277], [-9.436, -0.001, -5.434], [-11.011, 2.728, -5.444], [-6.295, 5.452, -5.422], [-7.862, 2.727, -5.444], [-3.145, 5.437, -5.392], [-4.726, 2.725, -5.401], [0.004, 0.004, -5.423], [-1.564, 2.725, -5.402], [-11.006, 4.54, -4.77], [-12.572, 1.817, -4.76], [-7.866, 4.54, -4.77], [-9.436, 1.819, -4.78], [-4.727, 4.541, -4.754], [-6.3, 1.817, -4.76], [-1.564, 4.541, -4.754], [-3.145, 1.816, -4.762], [-11.009, 4.54, -2.798], [-12.582, 1.816, -2.798], [-7.864, 4.54, -2.798], [-9.436, 1.816, -2.798], [-4.718, 4.54, -2.798], [-6.291, 1.816, -2.798], [-1.573, 4.54, -2.798], [-3.145, 1.816, -2.798], [-9.436, 0.0, -2.226], [-11.009, 2.724, -2.226], [-6.291, 5.448, -2.226], [-7.864, 2.724, -2.226], [-3.145, 5.448, -2.226], [-4.718, 2.724, -2.226], [0.0, 0.0, -2.226], [-1.573, 2.724, -2.226], [-9.436, 0.0, -0.334], [-11.009, 2.724, -0.334], [-6.291, 5.448, -0.334], [-7.864, 2.724, -0.334], [-3.145, 5.448, -0.334], [-4.718, 2.724, -0.334], [0.0, 0.0, -0.334], [-1.573, 2.724, -0.334], [-11.009, 4.54, 0.334], [-12.582, 1.816, 0.334], [-7.864, 4.54, 0.334], [-9.436, 1.816, 0.334], [-4.718, 4.54, 0.334], [-6.291, 1.816, 0.334], [-1.573, 4.54, 0.334], [-3.145, 1.816, 0.334], [-11.009, 4.54, 2.3], [-12.582, 1.816, 2.3], [-7.864, 4.54, 2.3], [-9.436, 1.816, 2.3], [-4.718, 4.54, 2.3], [-6.291, 1.816, 2.3], [-1.573, 4.54, 2.3], [-3.145, 1.816, 2.3], [-9.436, 0.0, 2.872], [-11.009, 2.724, 2.872], [-6.291, 5.448, 2.872], [-7.864, 2.724, 2.872], [-3.145, 5.448, 2.872], [-4.718, 2.724, 2.872], [0.0, 0.0, 2.872], [-1.573, 2.724, 2.872], [-9.44, 0.002, 4.763], [-11.009, 2.725, 4.776], [-6.29, 5.445, 4.766], [-7.868, 2.723, 4.766], [-3.147, 5.445, 4.766], [-4.719, 2.724, 4.758], [0.003, 0.002, 4.763], [-1.569, 2.722, 4.766], [-11.01, 4.545, 5.436], [-12.582, 1.81, 5.439], [-7.871, 4.542, 5.423], [-9.437, 1.81, 5.44], [-4.719, 4.533, 5.43], [-6.29, 1.818, 5.418], [-1.566, 4.542, 5.422], [-3.148, 1.818, 5.418], [-1.566, 4.545, 7.376], [-7.872, 4.545, 7.377], [-11.01, 4.548, 7.399], [-3.152, 1.819, 7.37], [-6.288, 1.819, 7.372], [-9.433, 1.807, 7.409], [-0.006, 1.807, 7.408], [-4.72, 4.525, 7.4], [-11.011, 2.735, 7.956], [-3.136, 0.008, 7.933], [-6.303, 0.008, 7.934], [-7.849, 2.736, 7.954], [-1.59, 2.735, 7.952], [-4.72, 2.698, 7.982], [-9.436, 5.43, 8.006], [-0.003, 5.43, 8.006], [-3.148, 0.02, 9.812], [-6.289, 0.019, 9.815], [-11.011, 2.753, 9.836], [-7.832, 2.754, 9.831], [-1.61, 2.753, 9.828], [-4.718, 4.555, 10.367], [-9.418, 5.419, 9.927], [-0.021, 5.42, 9.927], [-0.012, 1.821, 10.406], [-9.43, 1.82, 10.405], [-4.721, 2.671, 9.907], [-6.351, 1.776, 10.637], [-3.091, 1.777, 10.636], [-7.789, 4.556, 10.642], [-1.649, 4.554, 10.638], [-11.011, 4.544, 10.737], [-4.724, 3.192, 12.776], [-0.367, 2.881, 12.819], [-9.076, 2.887, 12.821], [-6.977, 4.524, 13.114], [-2.467, 4.52, 13.108], [-6.786, 1.65, 13.176], [-2.665, 1.651, 13.174], [-11.014, 4.49, 13.335], [-0.482, 0.31, 14.422], [-8.967, 0.31, 14.428], [-4.724, 0.389, 14.352], [-6.842, 3.146, 15.589], [-11.022, 3.19, 15.744], [-2.595, 3.147, 15.582], [-8.922, 1.771, 16.662], [-0.531, 1.764, 16.668], [-4.712, 1.769, 16.65], [-8.886, 4.503, 16.788], [-0.569, 4.508, 16.787], [-4.715, 4.484, 16.652], [-6.787, 0.423, 17.788], [-11.015, 0.443, 17.814], [-2.659, 0.417, 17.806], [-8.908, 3.071, 19.061], [-0.549, 3.075, 19.064], [-4.691, 3.126, 19.018], [-11.024, 1.762, 20.155], [-2.639, 1.751, 20.156], [-6.782, 1.764, 20.114], [-11.026, 4.465, 20.085], [-2.618, 4.494, 20.142], [-6.789, 4.467, 20.089], [-8.904, 0.345, 21.143], [-0.504, 0.378, 21.252], [-4.744, 0.379, 21.256], [-11.015, 3.176, 22.49], [-2.626, 3.142, 22.438], [-6.815, 3.13, 22.48]]}}], "notes_on_the_results": {"notes": ["the search could add or remove atoms at the chemical potentials given, as if from a reservoir, and the interface energy includes what that gained; had the two crystals been their only source, with pure elements left over or the alloy's proportions shifted, the same cells would give 1.74 J/m², or less if those elements reacted in turn"]}, "run_times": ["structure search with the learned potential PET-MAD, 2 runs (165 to 195 atoms): 778 to 965 s each on 16 vCPUs (AMD EPYC).", "r²SCAN relaxation in our DFT code, 2 runs (165 to 195 atoms): 230 to 1,346 s each on 16 vCPUs (Intel Xeon).", "r²SCAN single point in our DFT code (165 atoms): 1,390 s on 16 vCPUs (Intel Xeon).", "r²SCAN single point in our DFT code (195 atoms): 498 s on 16 vCPUs (Intel Xeon)."]}